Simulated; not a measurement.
{"formula": "PdZr2Te4", "space_group": "C2/m", "property": "relaxed structure and formation energy", "method": {"name": "r²SCAN+rVV10", "program": "dft"}, "notes": ["A learned potential took the relaxation's first steps, and DFT finished it. No distortion of lower symmetry was looked for, except any that an order of spins or orbitals brings, so the crystal may be unstable against one.", "The values with spin–orbit coupling rest on a further run, with no atom moved. All the others leave it out.", "The hull is built from a list of measured and predicted phases of these elements, in the same method. Most of those were relaxed by a learned potential and then loosely by DFT, which in a few left the potential's cell as it was.", "In our tests the cohesive energies of 22 transition metals missed by 0.4 eV per atom on average, and a compound carries its elements' errors in proportion.", "The states at the Fermi level are averaged over about 0.1 eV.", "A label such as Te1 counts that element's sites, in the structure's order.", "The formation energy is relative to fcc Pd (ferromagnetic in r²SCAN+rVV10, unlike the real metal; the moments lower that metal by about 10 meV per Pd atom), ω-Zr (lower in r²SCAN+rVV10 than its usual form) and trigonal Te.", "Our list of phases has no other structure of this formula, so none was compared."], "values": {"formation_energy_eV_per_atom": -0.916, "energy_above_hull_meV_per_atom": 43, "cohesive_energy_eV_per_atom": 4.69, "band_gap_eV": 0.0, "states_at_fermi_level_per_eV_per_atom": 0.27, "unenhanced_sommerfeld_coefficient_mJ_per_K2_per_mol_of_atoms": 0.63, "density_g_per_cm3": 7.21, "volume_Å3_per_atom": 26.29, "magnetic_order": "none", "formation_energy_with_spin_orbit_eV_per_atom": -0.907, "band_gap_with_spin_orbit_eV": 0.0, "states_at_fermi_level_with_spin_orbit_per_eV_per_atom": 0.26, "dimensions_of_bonding": 3, "is_polar": false, "nearest_neighbours_Å": {"Pd–Te": 2.81, "Zr–Te": 2.89}, "neighbours": {"Pd": "6 Te at 2.81 Å and 2 Zr at 3.29 Å [PdTe₆ octahedron]", "Zr": "6 Te at 2.89 to 2.93 Å and 1 Pd at 3.29 Å [ZrTe₆ octahedron, angles 85 to 95°]", "Te1": "1 Pd at 2.81 Å and 3 Zr (1 at 2.89 and 2 at 2.90 Å)", "Te2": "2 Pd at 2.81 Å and 3 Zr (1 at 2.92 and 2 at 2.93 Å)"}, "shortest_distances_of_other_pairs_Å": {"Zr–Zr": 3.9}, "lowest_mixture_of_other_formulas": [{"formula": "PdZrTe2", "space_group": "P3m1", "share_of_atoms": 0.571, "formation_energy_eV_per_atom": -0.884, "structure_is_by_analogy": true}, {"formula": "ZrTe2", "space_group": "P-3m1", "share_of_atoms": 0.429, "formation_energy_eV_per_atom": -1.057, "structure_is_from": "the Materials Project"}], "energy_above_that_mixture_meV_per_atom": 43}, "structure": {"cell": {"a": 14.947, "b": 4.014, "c": 6.907, "beta": 117.4}, "sites": [["Pd", "2a", 0, 0, 0], ["Zr", "4i", 0.248, 0, 0.2557], ["Te", "4i", 0.1156, 0, 0.4563], ["Te", "4i", 0.3819, 0, 0.0543]], "relaxed_in": "r²SCAN+rVV10", "before_relaxation": {"source": "a calculated one from the Alexandria database", "space_group": "C2/m", "cell": {"a": 15.068, "b": 4.021, "c": 6.915, "beta": 117.05}, "sites": [["Pd", "2a", 0, 0, 0], ["Zr", "4i", 0.2465, 0, 0.2566], ["Te", "4i", 0.1151, 0, 0.4591], ["Te", "4i", 0.3823, 0, 0.0561]]}}, "notes_on_the_results": {"notes": ["Through its 6 Te, Pd shares faces with 2 Zr, edges with 2 Pd, and corners with 12 Zr. Through its 6 Te, Zr shares a face with 1 Pd, edges with 6 Zr, and corners with 6 Pd.", "No lower state came from starting with parallel or opposed spins.", "Its electrons could fill whole bands, but these overlap the next by at least 0.83 eV."], "on_the_method": {"known_error": "On compounds with a large volume per atom in our tests, it missed measured formation enthalpies by 0.06 eV per atom and volumes by 1.7% on average. Its competing phases and elements may have used any of our builds. Put on one zero, their energies agreed within 0.13 meV per atom in nine of ten, but about one magnetic run in fifty ended in another state."}}, "run_times": {"relaxation_and_ground_state": ["The learned potential PET-MAD, first guess at the structure, which DFT may not use (7 atoms): 15 s on 4 vCPUs (AMD EPYC).", "r²SCAN+rVV10 single point, 5 runs (7 atoms): from 9 s (200 k-points, light settings) to 13 s (240 k-points, light settings) on 4 vCPUs (AMD EPYC), summing to 57 s.", "r²SCAN+rVV10 single point, 8 runs: from 7 s (7 atoms, 200 k-points, spin-polarised, light settings) to 23 s (14 atoms, 120 k-points, spin-polarised, light settings) on 16 vCPUs, summing to 1.9 min.", "r²SCAN+rVV10 relaxation (7 atoms, 243 k-points, 6 steps): 14 s on 16 vCPUs (AMD EPYC).", "r²SCAN+rVV10 single point with band energies (7 atoms, 240 k-points, bands at 372 k-points): 13 s on 16 vCPUs (AMD EPYC).", "r²SCAN+rVV10 single point with density of states (7 atoms, 135 k-points, 1,080-point k-mesh for the density of states): 9 s on 16 vCPUs (AMD EPYC).", "r²SCAN+rVV10+SOC single point with density of states (7 atoms, 135 k-points, 1,080-point k-mesh for the density of states): 32 s on 16 vCPUs (AMD EPYC).", "Together these used 53 vCPU-minutes."]}}